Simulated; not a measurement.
{"formula": "Yb(CH3ON)2(HCO2)3", "space_group": "C2", "property": "band gap and magnetic moments under pressure", "method": {"name": "r²SCAN, from cells of slightly less and more volume with the shape and atoms relaxed, at 0 K", "program": "dft", "known_error": "In our tests of r²SCAN on nine mostly stiff crystals without moments, the gap's dE/d ln V was on average 1.0 eV from the measured one and its dE/dP 7 meV per GPa, though a soft crystal's error per GPa can be many times that, and those tests say nothing of a magnet's slopes."}, "notes": ["The slopes leave out spin–orbit coupling, which can change them.", "The remaining notes are on the crystal's structure and ground state.", "Another structure of this formula may hold other molecules, as an isomer does, and then isn't a form of the same compound.", "r²SCAN binds trivalent Yb too weakly, by about 0.6 eV for each Yb atom beyond its usual error, and divalent YbCl₂ by 0.4, in our tests against measurement. It also puts Yb's filled 4f levels too high, which narrows the gap of a compound of divalent Yb or closes it.", "Beside the open 4f shell of trivalent Ce, Eu or Yb, the gap in r²SCAN usually opens at the 4f levels, and was 4 to 8 times too narrow in our tests on five oxides.", "With spin–orbit coupling a gap in r²SCAN is usually too narrow, so it needn't be nearer the real one than the gap without.", "r²SCAN can choose the wrong magnetic order, or give one to a crystal that really has none."], "caution": "The crystal's structure or ground state is in some doubt; see the notes after the results.", "values": {"gap_slope_with_pressure_meV_per_GPa": 80.6, "gap_slope_with_log_volume_eV": -3.09, "least_direct_gap_slope_with_log_volume_eV": -3.02, "log_moment_slope_with_log_volume": null, "hydrostatic_bulk_modulus_GPa": 38.3}, "structure": {"cell": {"a": 11.187, "b": 7.054, "c": 6.477, "beta": 108.84}, "sites": [["N", "4c", 0.1513, 0, 0.9656], ["H", "2a", 0, 0.3983, 0], ["H", "4c", 0.0088, 0.0279, 0.6802], ["H", "4c", 0.1248, 0.8628, 0.9671], ["H", "4c", 0.1884, 0.8394, 0.3771], ["H", "4c", 0.2212, 0.0567, 0.0934], ["Yb", "2b", 0, 0.4819, 0.5], ["C", "2a", 0, 0.553, 0], ["C", "4c", 0.0874, 0.1032, 0.7976], ["C", "4c", 0.239, 0.7748, 0.5363], ["O", "4c", 0.0047, 0.6368, 0.8307], ["O", "4c", 0.111, 0.2718, 0.7687], ["O", "4c", 0.1473, 0.3133, 0.3742], ["O", "4c", 0.1758, 0.6655, 0.6162]], "relaxed_in": "r²SCAN", "starting_structure": "a measured one from the Crystallography Open Database"}, "ground_state": {"method": "r²SCAN", "program": "dft", "energy_above_hull_meV_per_atom": 120, "band_gap_eV": 0.88, "band_gap_with_spin_orbit_eV": 0.77, "magnetic_order": "ferromagnetic", "kind_of_order_is_decided_in_this_method": false}, "notes_on_the_results": {"notes": ["With 2% less and more volume (steps of 0.02 in ln V), and the shape and atoms relaxed, in the same magnetic order, the pressure changes by +0.81 and −0.72 GPa, which is a bulk modulus of 38.3 GPa. Each 1% of volume changes a by 0.13%, b by 0.57% and c by 0.27%, and the angles too.", "The r²SCAN gap changes by +60 meV when squeezed and by −63 meV when stretched, so dE/d ln V is −3.09 eV and dE/dP is 80.6 meV per GPa.", "The least direct gap changes by +59 meV when squeezed and by −62 meV when stretched, so its dE/d ln V is −3.02 eV and its dE/dP is 78.7 meV per GPa.", "The moments are too weak for a slope, at 0.041 μB per atom. From the squeezed cell to the stretched one, the integral of the spin density's size is 0.041, 0.041 and 0.042 μB per atom.", "The remaining notes are on the crystal's structure and ground state.", "Another structure of this formula, a measured one (COD 1562665) in space group C222_1, lies 7 meV per atom below the crystal.", "The magnetic order is undecided, since the lowest states are too close to rank with confidence."]}, "run_times": {"this_property": ["r²SCAN relaxation in a fixed cell, 9 runs (25 atoms, 180 k-points, spin-polarised): from 2.3 min (4 steps) to 9.3 min (14 steps) on 16 vCPUs (AMD EPYC), summing to 43 min.", "r²SCAN single point with band energies, 3 runs (25 atoms, 180 k-points, bands at 46 k-points, spin-polarised): 21 to 41 s each on 16 vCPUs (AMD EPYC), summing to 91 s.", "Together these used 12 vCPU-hours."]}}